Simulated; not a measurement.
{"formula": "Hf5Mn4Pt", "space_group": "P4/mmm", "property": "electric field gradients and quadrupole couplings", "method": {"name": "r²SCAN", "program": "dft", "known_error": "These runs use the DFT code's usual PAW data, as the ground state did."}, "notes": ["The gradients are for atoms at rest. Vzz is the tensor's principal value of largest size. A coupling is the size of eQVzz/h, for the isotope's tabulated quadrupole moment Q (Stone, IAEA, INDC(NDS)-0833, 2021). A site's number counts its element's sites in the structure's order.", "Spin–orbit coupling is left out, which can move the gradients at and beside Hf and Pt. In our tests it moved some heavy elements' by next to nothing, and Bi's in Bi₂Se₃ by over half.", "We haven't compared a gradient at Pt with measurement, so the known error doesn't cover it.", "The gradients are those of the magnetic state, whose order, uneven filling of the orbitals or slight distortion can give a site a gradient or an asymmetry that the structure's symmetry forbids. Where it makes a site's atoms differ, the largest is given. An NQR line leaves out the hyperfine field of that order, which would split it.", "The remaining notes are on the crystal's structure and ground state.", "r²SCAN can give a metal moments that are too large, or that the real one lacks, and can choose the wrong order.", "r²SCAN's large moments on Mn made several metals' volumes over 5% too large in our tests."], "caution": "The crystal's structure or ground state is in some doubt; see the notes after the results.", "values": {"sites": {"Hf1": {"Vzz_1e21_V_per_m2": 2.42, "asymmetry": 0.0, "isotope": "177Hf", "quadrupole_coupling_size_MHz": 197, "highest_NQR_line_MHz": 42.2}, "Hf2": {"Vzz_1e21_V_per_m2": -0.54, "asymmetry": 0.0, "isotope": "177Hf", "quadrupole_coupling_size_MHz": 43.8, "highest_NQR_line_MHz": 9.4}, "Hf3": {"Vzz_1e21_V_per_m2": 6.55, "asymmetry": 0.0, "isotope": "177Hf", "quadrupole_coupling_size_MHz": 534, "highest_NQR_line_MHz": 114}, "Mn1": {"Vzz_1e21_V_per_m2": -0.86, "asymmetry": 0.0, "isotope": "55Mn", "quadrupole_coupling_size_MHz": 6.9, "highest_NQR_line_MHz": 2.07}, "Mn2": {"Vzz_1e21_V_per_m2": 1.9, "asymmetry": 0.0, "isotope": "55Mn", "quadrupole_coupling_size_MHz": 15.1, "highest_NQR_line_MHz": 4.54}, "Pt": {"Vzz_1e21_V_per_m2": -22.2, "asymmetry": 0.0, "Vzz_axis": "along c (towards a neighbouring Mn)"}}}, "structure": {"cell": {"a": 3.217, "c": 16.189}, "sites": [["Hf", "1a", 0, 0, 0], ["Hf", "2g", 0, 0, 0.208], ["Hf", "2g", 0, 0, 0.3948], ["Mn", "2h", 0.5, 0.5, 0.1026], ["Mn", "2h", 0.5, 0.5, 0.304], ["Pt", "1d", 0.5, 0.5, 0.5]], "relaxed_in": "r²SCAN", "starting_structure": "a calculated one from the Alexandria database"}, "ground_state": {"method": "r²SCAN", "program": "dft", "energy_above_hull_meV_per_atom": 122, "magnetic_order": "antiferromagnetic"}, "notes_on_the_results": {"notes": ["By Löwdin's projections in the DFT code, Pt's d orbitals hold 8.90 electrons, and dxy + dx²−y² − (dxz + dyz)/2 − dz² is +0.09, with z along the axis of Vzz. These counts move charge from anions to cations, so they compare only between sites with like neighbours, and to about 0.03 electron. A positive imbalance makes Vzz more positive, but uneven p orbitals, which aren't counted, often outweigh it.", "The gradient at Pt is what is left of large parts that cancel.", "At Hf1, Hf2, Hf3, Mn1 and Mn2, a coarser mesh of k-points may change the gradient by up to a quarter, or by 0.04 × 10²¹ V/m² where it is small.", "The remaining notes are on the crystal's structure and ground state.", "Against the structure on which the magnetic orders were first compared, the lowest one's relaxation strains the crystal by up to 1.9% and shifts atoms by up to 0.11 Å."]}, "run_times": {"this_property": ["r²SCAN single point with electric field gradients (10 atoms, 2,352 k-points, spin-polarised): 5.1 min on 16 vCPUs (Intel Xeon).", "r²SCAN single point with electric field gradients on a coarser k-mesh as a check (10 atoms, 1,176 k-points, spin-polarised): 1.8 min on 16 vCPUs (Intel Xeon).", "r²SCAN single point (10 atoms, 512 k-points, spin-polarised): 7.2 min on 4 vCPUs (Intel Xeon).", "Together these used 2.3 vCPU-hours."]}}